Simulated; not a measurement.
{"formula": "GdNi2B2C", "space_group": "I4/mmm", "property": "optical response and colour of a metal", "method": {"name": "r²SCAN", "program": "dft", "known_error": "In our tests on 21 metals, its reflectance near 633 nm missed the measured one by 4 percentage points in the median, but by 19 to 28 in copper, TiN and AuAl₂, and in an earlier test by 38 in VN."}, "notes": ["The spectrum is that of independent particles, without local fields or spin–orbit coupling. The free electrons' damping isn't calculated, but taken as 0.1 eV. The transitions between bands are smeared by 0.1 eV, and their lifetimes, which would smooth peaks and dips, are left out.", "A reflectance is a flat surface's at normal incidence, and the colour is that of its mirror reflection in daylight. They and ε are means over polarisations. The film is free-standing and has that mean ε, and the sunlight is AM1.5G. The sphere is far smaller than the wavelength, and a value for a range is a mean over photon energy.", "These are the figures of the magnetic order that is given, and can change much with that order. The plasma energy and colour can be far off if the moments are false. r²SCAN misplaces the f levels of Gd, so the transitions from or to them are unreliable.", "The lowest plasmon is taken as the first energy at which ε₁ rises through zero with an ε₂ under 2, or under 5 if that zero is sharp. The strongest peak of energy loss can lie far higher. Over 8 eV ε₁ often grazes zero, so the plasmon can be many eV wide, and another zero could have counted. Its energy hasn't been tested against measurement.", "The remaining notes are on the crystal's structure and ground state.", "r²SCAN can choose the wrong magnetic order in a metal."], "caution": "The crystal's structure or ground state is in some doubt; see the notes after the results.", "values": {"unscreened_plasma_energy_of_free_electrons_eV": 4.66, "least_unscreened_plasma_energy_over_polarisations_eV": 4.11, "polarisation_of_plasmon_and_onset": "across c", "lowest_plasmon_eV": 16.08, "interband_onset_eV": null, "reflectance_percent": {"450 nm": 49, "550 nm": 50, "633 nm": 51, "650 nm": 51}, "permittivity_at_633_nm": {"ε1": 2.7, "ε2": 19}, "interband_ε2": {"0.5 eV": 33, "0.75 eV": 20, "1 eV": 15, "1.25 eV": 15, "1.5 eV": 18, "2 eV": 19, "3 eV": 12, "5 eV": 6.0}, "colour_CIELAB": {"L*": 76, "a*": 0, "b*": 1, "C*": 1}, "sunlight_absorbed_by_an_opaque_piece_percent": 45, "daylight_through_a_10_nm_film_percent": 24, "width_of_hyperbolic_range_eV": 0.0, "absorption_of_a_small_sphere_in_water_um2_per_um3": {"400 to 700 nm": 17, "700 to 1350 nm": 7.3}, "mean_interband_ε2_from_800_to_2500_nm": 18}, "structure": {"cell": {"a": 3.566, "c": 10.261}, "sites": [["Gd", "2a", 0, 0, 0], ["Ni", "4d", 0, 0.5, 0.25], ["B", "4e", 0, 0, 0.3544], ["C", "2b", 0, 0, 0.5]], "relaxed_in": "r²SCAN", "starting_structure": "a calculated one from the Materials Project"}, "ground_state": {"method": "r²SCAN", "program": "dft", "energy_above_hull_meV_per_atom": 0, "magnetic_order": "ferromagnetic", "kind_of_order_is_decided_in_this_method": false}, "notes_on_the_results": {"notes": ["The free electrons' plasma energy is 4.66 eV (4.9 across c and 4.1 along c). The plasmon is given for light polarised across c, where the crystal conducts best. That polarisation's ε₁ first rises through zero at 1.46 eV, but with an ε₂ of 15 that is too damped to count as a plasmon. The lowest zero that is sharp, or has little loss, is the plasmon at 16.08 eV.", "Up to 8 eV, the mean ε₂ of the transitions between bands has a local peak of 19 at 1.8 eV. For light polarised across c, the ε₂ of the transitions between bands is already over 1 at 0.3 eV, the lowest energy that is looked at, so no onset is given. A clear window, in which it stays under 1 just above the plasmon, is looked for only where the plasmon lies under 5 eV.", "At 633 nm, depending on the polarisation, it reflects 48% across c and 56% along c, a contrast of 8 points.", "The absorption of a small sphere of it in water has no strong, clear peak between 0.5 and 5 eV, but rises to 56 μm² per μm³ by 5 eV. The sphere's plasmon needs ε₁ near −3.5 and a small ε₂.", "From 3.45 eV to 5.10 eV, ε₁ is negative for one polarisation and positive for another, and that is the widest of several such stretches. But to count as hyperbolic it has to be larger in size than ε₂ in both, and no such range is 0.05 eV wide. Within that stretch it comes nearest at 4.36 eV, where ε is 2.4 + 6.3i across c and −2.5 + 4.6i along c.", "The remaining notes are on the crystal's structure and ground state.", "The magnetic order is undecided, since the lowest states are too close to rank with confidence."]}, "run_times": {"this_property": ["r²SCAN single point with independent-particle optics (6 atoms, 1,600 k-points, 45 empty bands, spin-polarised): 22 min on 4 vCPUs (AMD EPYC)."]}}